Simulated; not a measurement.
{"formula": "ZrFe2SiC", "space_group": "Cmcm", "property": "orbital make-up of the electronic states", "method": {"name": "r²SCAN, with Löwdin's projections of the states", "program": "our DFT code", "known_error": "In our tests on 61 crystals, our DFT code and VASP agreed within 0.05 eV on a centre and 1 point on a share nine times in ten, but another choice of orbitals often changes a share by 10 to 60% of itself, and typically moves a centre by 0.1 eV, or by 0.3 for an early metal's d and 0.7 for a metal's p."}, "notes": ["Our DFT code projects the states on free atoms' orbitals, made orthogonal by Löwdin's method, and our own script averages over energy, so counts and shares are approximate.", "A shell's centre is the mean energy of the middle 80% of its filled states, over all its element's atoms, and its marks are the means around their 10% and 90% points. Its count includes its share of the bonds, so a formally empty shell has one too.", "Energies are from the Fermi level, and states are counted down to −12 eV, or −17 for Zr 4d, Si 3p and C 2p. A shell may have gaps between its marks, so its centre is a mean and needn't be a level. Weight in a distant band can pull a mark far out, and the centre too.", "Densities of states are of both spins, and are converged to about 5%, except beside narrow peaks and in dips. Those at the Fermi level are averaged over about 0.1 eV, so beside a steep edge they take in its tail.", "The rest of the states lies in shells that aren't named, such as most elements' outer s, or in no orbital, as between the atoms. Most metals' empty p shells aren't projected on, so their neighbours' counts and shares take in part of that weight.", "The remaining notes are on the crystal's structure and ground state.", "r²SCAN puts the magnetic metals Cr, Fe and Co too low in energy beside many of their compounds, so one that has been made can seem unstable, most of all where that element is among its competing phases.", "r²SCAN can give a metal moments that are too large, or that the real one lacks, and can choose the wrong order."], "structure": {"cell": {"a": 3.41, "b": 10.677, "c": 6.883}, "sites": [["Zr", "4c", 0, 0.4622, 0.25], ["Fe", "8f", 0, 0.1649, 0.054], ["Si", "4c", 0, 0.738, 0.25], ["C", "4a", 0, 0, 0]], "relaxed_in": "r²SCAN", "starting_structure": "a calculated one, made by putting other elements into a structure from the Materials Project or the Crystallography Open Database and relaxing it with the learned potential PET-OMat"}, "values": {"filled_shells": {"Zr 4d": {"electrons_per_atom": 3.0, "centre_eV": -3.23, "lower_mark_eV": null, "upper_mark_eV": -0.6}, "Fe 3d": {"electrons_per_atom": 6.8, "centre_eV": -2.83, "lower_mark_eV": -5.1, "upper_mark_eV": -0.8}, "Si 3p": {"electrons_per_atom": 3.1, "centre_eV": -4.05, "lower_mark_eV": -6.1, "upper_mark_eV": -1.4}, "C 2p": {"electrons_per_atom": 3.4, "centre_eV": -4.27, "lower_mark_eV": -5.8, "upper_mark_eV": -1.7}}, "states_at_the_fermi_level_per_eV_per_atom": 0.36, "mean_states_per_eV_per_atom_in_ranges_from_the_fermi_level": {"−1.5 to 0 eV": 0.62, "−0.3 to 0 eV": 0.44, "0 to 0.3 eV": 0.42, "0 to 1.5 eV": 0.62}, "shares_at_the_fermi_level_percent": {"Fe 3d": 59, "Zr 4d": 26, "C 2p": 6, "Si 3p": 4, "the rest": 4}, "states_at_the_fermi_level_per_eV_per_atom_of_its_element": {"Zr 4d": 0.47, "Fe 3d": 0.53, "Si 3p": 0.075, "C 2p": 0.1}}, "ground_state": {"method": "r²SCAN", "program": "our DFT code", "energy_above_hull_meV_per_atom": 99, "magnetic_order": "antiferromagnetic"}, "notes_on_the_results": {"notes": ["Part of Zr 4d lies far down, among the s bands, which pull its lower mark down to −8.5 eV, so that isn't given as a value.", "Within 1.5 eV of the Fermi level the density of states, per eV and atom and averaged over about 0.1 eV, is highest (0.86) at +1.30 eV. It stays above half of that from +0.43 to +1.48 eV. Within 1.5 eV of the Fermi level it is lowest (0.36) at the Fermi level."]}, "run_times": {"this_property": ["Our DFT code, r²SCAN single point with density of states (20 atoms, 200 k-points, 1,140-point k-mesh for the density of states, spin-polarised): 2.2 min on 16 vCPUs (AMD EPYC)."]}}